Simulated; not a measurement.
{"formula": "MnWO4", "space_group": "P2/c", "property": "a magnetic insulator's quasiparticle gap, and each spin's band edges", "method": {"name": "spin-polarised G₀W₀, starting from the crystal as relaxed in r²SCAN+U (U = 1.7 eV on Mn and 3 eV on W)", "program": "VASP 6.6.1; our DFT code", "settings": {"start": "HSE06"}, "as_run": ["G₀W₀ from HSE06, by VASP, on its structure and magnetic order from r²SCAN+U, with the screening's full dependence on frequency and without spin–orbit coupling or phonons. The d orbitals of Mn are filled as in the ground state, but neither HSE06 nor G₀W₀ has a U.", "The shifts are those of like states in self-consistent r²SCAN+U, at the edges' k-points and others near them in energy. That run has a U of 4 eV, starts from the collinear filling of the d orbitals, and tries no other."], "by_quantity": ["band gap, least direct gap: G₀W₀ from HSE06", "band gap: G₀W₀ from HSE06 with spin–orbit coupling"], "spin_orbit_shift_from": {"band gap": "r²SCAN+U"}, "in_general": "One step of many-body perturbation theory corrects each spin's band edges, in the ground state's magnetic order. Multiplets and phonons are left out, as is spin–orbit coupling unless named. Against 15 magnets' measured, mostly optical gaps, G₀W₀ from r²SCAN missed by 0.35 eV on average. From HSE06 it was near for Mn²⁺, and otherwise 0.8–1.8 eV too wide. In one more, nearly gapless in r²SCAN, both were far too narrow. VASP calculates every self-energy. Our own scripts extrapolate its results in mesh and basis, carry the basis's effect from state to state by a fit, interpolate between k-points, and add spin–orbit shifts from r²SCAN+U, or else PBEsol+U.", "caveats": ["In tests on several magnets, a second GW code with other pseudopotentials gave gaps up to 0.6 eV wider or narrower, which the stated numerical error doesn't cover."]}, "notes": ["G₀W₀ from HSE06, by VASP, on its structure and magnetic order from r²SCAN+U, with the screening's full dependence on frequency and without spin–orbit coupling or phonons. The d orbitals of Mn are filled as in the ground state, but neither HSE06 nor G₀W₀ has a U."], "caution": "Some of these results are doubtful; see the notes after them.", "values": {"band_gap_by_G₀W₀_from_HSE06_in_eV": 3.98, "least_direct_gap_within_one_spin_by_G₀W₀_from_HSE06_in_eV": 4.09, "splitting_of_the_conduction_edge_between_the_spins_by_G₀W₀_from_HSE06_in_eV": 0, "splitting_of_the_valence_edge_between_the_spins_by_G₀W₀_from_HSE06_in_eV": 0, "edges_in_opposite_spins_by_G₀W₀_from_HSE06": false, "band_gap_of_the_HSE06_run_from_which_G₀W₀_starts_in_eV": 3.34, "margin_from_the_conduction_edge_up_to_the_lowest_empty_d_level_by_G₀W₀_from_HSE06_in_eV": 0, "band_gap_by_G₀W₀_from_HSE06_with_spin–orbit_coupling_in_eV": 3.95, "splitting_of_the_conduction_edge_between_the_spins_by_G₀W₀_from_HSE06_with_spin–orbit_coupling_in_eV": 0, "margin_from_the_conduction_edge_up_to_the_lowest_empty_d_level_by_G₀W₀_from_HSE06_with_spin–orbit_coupling_in_eV": 0}, "structure": {"cell": {"a": 4.824, "b": 5.771, "c": 5, "beta": 91.1}, "sites": [["Mn", "2e", 0, 0.1816, 0.25], ["W", "2f", 0.5, 0.6799, 0.25], ["O", "4g", 0.2483, 0.1263, 0.6048], ["O", "4g", 0.2898, 0.3969, 0.0578]], "relaxed_in": "r²SCAN+U (U = 1.7 eV on Mn and 3 eV on W)", "starting_structure": "a measured one from the Crystallography Open Database"}, "notes_on_the_results": {"notes": ["Band gap by G₀W₀: 3.98 eV, indirect. The least direct gap is 4.09 eV. That is in the zone of the magnetic cell, which is twice as large as the crystal's primitive cell and folds its bands.", "By their charge within the atoms' spheres, at the nearest k-points that were calculated, the states at the top are 50% Mn d and 35% O p, and those at the bottom 65% W d and 11% O p. In these runs HSE06's own gap is 3.34 eV. The electrons' permittivity ε∞, in the RPA on HSE06's orbitals, is 4.1 on the finest mesh. The quasiparticles' weights Z are 0.77 at the top and 0.80 at the bottom.", "Convergence: meshes of 8 and 12 k-points, with the screening and the empty bands cut off at 100 eV, put the two edge states 4.02 eV apart. Extrapolating the mesh changes that by −0.01 eV, and extrapolating the basis by −0.03 eV. These steps are numerical, and only their sum is G₀W₀'s gap. The basis's effect was found by G₀W₀ from r²SCAN+U on a coarse mesh, in the chemical cell with parallel spins, with cutoffs of up to 390 eV, and carried to these states by a fit on their orbitals. The gap's numerical error is about ±0.16 eV, mostly from the basis.", "With spin–orbit coupling and the spins along c, the gap is 3.95 eV. The shifts are those of like states in self-consistent r²SCAN+U, at the edges' k-points and others near them in energy. That run has a U of 4 eV, starts from the collinear filling of the d orbitals, and tries no other."], "on_the_method": {"caveats": ["Its least direct gap is in the zone of its magnetic cell, which is larger than the crystal's primitive cell and folds its bands, so an indirect gap can appear direct.", "The gap's numerical error is about ±0.16 eV, mostly from the basis."], "uncertainty_of_the_calculation": {"band gap": "0.16 eV"}}}, "run_times": {"this_calculation": ["Our DFT code, r²SCAN+U single point with band energies (24 atoms, 150 k-points, bands at 4 k-points, spin-polarised): 18 s on 16 vCPUs (Intel Xeon)."]}}